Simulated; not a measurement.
{"formula": "Zn5Se4S", "space_group": "P3m1", "property": "lattice thermal conductivity", "of": {"temperature_K": 600}, "method": {"name": "the phonons' Boltzmann equation with three-phonon, four-phonon and isotope scattering, and wave-like tunnelling between branches, on forces from r²SCAN", "program": "The DFT code, phono3py 4.13 and FourPhonon 1.3, with our own scripts for the force constants", "known_error": "In our tests near 300 K, some in PBEsol, crystals that were too anharmonic for this method or had imaginary modes came out at 0.3 to 4 times the measured value."}, "notes": ["Se and S are ordered here on sites with like surroundings, over which a real sample may mix them at random. The conductivity is the ordered model's. Scattering by disorder is left out, so the disordered alloy's may be several times lower, above all where it mixes unlike masses.", "This cell is nearly made up of copies of a smaller one, whose branches it folds together, so tunnelling's share isn't settled. In our test, on structures that a learned potential relaxed and with its forces, practically pure MgO, Si and AlN in cells of 16 to 64 atoms got 11 to 25% less conductivity than in their own cells, and up to 22% of it counted as tunnelling, against under 1%.", "An element's sites are numbered in the order in which the structure lists them.", "Wavevectors q are in the reciprocal axes of the conventional cell.", "The remaining notes are on the crystal's structure and ground state.", "The gap in r²SCAN is typically 20 to 30% too narrow, by our tests."], "caution": "Some of these results are doubtful; see the notes after them.", "structure": {"cell": {"a": 3.962, "c": 32.532}, "sites": [["Zn", "1a", 0, 0, 0], ["Zn", "1a", 0, 0, 0.1954], ["Zn", "1a", 0, 0, 0.3905], ["Zn", "1a", 0, 0, 0.5936], ["Zn", "1a", 0, 0, 0.7967], ["Zn", "1b", "1/3", "2/3", 0.0934], ["Zn", "1b", "1/3", "2/3", 0.2888], ["Zn", "1b", "1/3", "2/3", 0.4921], ["Zn", "1b", "1/3", "2/3", 0.6952], ["Zn", "1b", "1/3", "2/3", 0.8982], ["Se", "1a", 0, 0, 0.1197], ["Se", "1a", 0, 0, 0.3151], ["Se", "1a", 0, 0, 0.5182], ["Se", "1a", 0, 0, 0.7213], ["Se", "1a", 0, 0, 0.9243], ["Se", "1b", "1/3", "2/3", 0.4166], ["Se", "1b", "1/3", "2/3", 0.6197], ["Se", "1b", "1/3", "2/3", 0.8228], ["S", "1b", "1/3", "2/3", 0.0215], ["S", "1b", "1/3", "2/3", 0.2169]], "relaxed_in": "r²SCAN", "starting_structure": "a calculated one from the Alexandria database"}, "values": {"conductivity_W_per_m_K": null}, "ground_state": {"method": "r²SCAN", "program": "dft", "energy_above_hull_meV_per_atom": 12, "magnetic_order": "none"}, "notes_on_the_results": {"notes": ["The conductivity isn't settled, since in displacements as large as thermal motion's at 600 K the cubic forces are 31.2% of the harmonic ones, and we trust force constants of the lattice at rest only up to 30%. Its phonons' widths are on average 3.3% of their frequencies. The fitted force constants give no imaginary phonon.", "The solution itself came to 5.89 W/(m K), as a mean over directions. That and the figures below may be far off, and count as no values. In our tests, crystals that were too anharmonic mostly came out at 0.4 to 0.9 times their measured conductivities, but CuI at 4 times. The force constants were fitted to the forces in 70 randomly displaced supercells, with Born charges found by perturbation theory with r²SCAN.", "By direction, the solution came to 6.26 W/(m K) in the plane of a and b, and 5.16 along c.", "The heat capacity is 1.84 MJ/(m³ K). In displacements as large as classical thermal motion's, the cubic forces are 31% of the harmonic ones. The strongest bonds set that figure, which says little of a loosely held atom. Over all the modes, most of which carry little heat, the phonons' widths are on average 3.3% of their frequencies, and would be 2.0% without four-phonon scattering. Four-phonon collisions make 22% of the scattering of those that carry the heat.", "Half of the heat is carried by phonons below 42 cm⁻¹, and nine tenths below 92, in a spectrum that reaches 330. Half is carried by free paths of over 79 nm, in modes that hold 0.63% of the heat capacity. Half is carried by phonons that are faster than 2.2 km/s, and half by those that live longer than 30 ps. These medians follow whichever modes still carry the heat, so more scattering can raise them.", "By frequency, in steps of 20 cm⁻¹ from zero, the shares of the heat are 13, 31, 28, 13, 6 and 4%, with 4% above 120. By branch, counted from the lowest at each wavevector, the first 6 carry 16, 15, 6, 7, 6 and 3%, and the other 54 together 47%.", "These are the 8 modes with the largest shares of the heat on this mesh of 363 wavevectors, each with its number of equivalent wavevectors, its frequency, speed and lifetime, and their joint share: branch 7 at q = (1/11, 0, 0), ×6, 41 cm⁻¹, 4.4 km/s, 40 ps, 5.0%; branch 1 at q = (1/11, 0, 1/3), ×6, 22 cm⁻¹, 2.2 km/s, 120 ps, 3.5%; branch 2 at q = (0, 1/11, 1/3), ×6, 22 cm⁻¹, 2.3 km/s, 120 ps, 3.4%; branch 1 at q = (1/11, 0, 0), ×6, 20 cm⁻¹, 2.2 km/s, 110 ps, 3.4%; branch 5 at q = (0, 0, 1/3), ×2, 17 cm⁻¹, 5.1 km/s, 200 ps, 3.1%; branch 8 at q = (0, 1/11, 1/3), ×6, 44 cm⁻¹, 4.0 km/s, 35 ps, 3.1%; branch 2 at q = (1/11, 0, 0), ×6, 20 cm⁻¹, 2.1 km/s, 100 ps, 3.1%; branch 8 at q = (1/11, 0, 1/3), ×6, 44 cm⁻¹, 4.2 km/s, 29 ps, 2.8%. The modes nearest Γ also stand for the longer waves that the mesh misses, so their shares, and those of the lowest frequencies, depend on the mesh. The four-phonon rates are sampled at random, so the lifetime and share of a mode that is scattered mostly that way can be far off.", "It would be 31% higher without four-phonon scattering, 1% higher with one isotope of each element, and 1% lower by relaxation times, which treat every collision as resisting the flow. Tunnelling between modes gives 5% of it, or 0.28 W/(m K), which is left out of the shares of the heat above. Our own correction for the longest sound waves, which phono3py's mesh samples poorly, gives 9% of the conductivity. In grains of 100 nm, whose walls scatter every phonon, it is 3.29 W/(m K), or 56% as much. That includes 0.28 W/(m K) of tunnelling, which was calculated again with the walls' scattering added to the modes' widths. Of the heat in those grains, tunnelling aside, half is carried below 58 cm⁻¹ and nine tenths below 113, and the lowest three branches carry 23%. With tunnelling, the conductivity within such a grain is 3.73 W/(m K) along a, 3.73 along b and 2.42 along c. Tunnelling isn't calculated again for the mean values without four-phonon scattering and with one isotope of each element, but is held at 0.28 W/(m K).", "By the fitted force constants, the lowest optical mode at Γ is 22 cm⁻¹, moving the atoms mostly perpendicular to c, with 50% of its kinetic energy on Se (11% on Se8 and 11% on Se6) and 48% on Zn; and the lowest mode of the waves that double the cell, at A, is 11 cm⁻¹, moving the atoms mostly perpendicular to c, with 53% of its kinetic energy on Se (11% on Se7 and 10% on Se3) and 46% on Zn. Under 40 cm⁻¹ the fit can be off by tens of cm⁻¹, and can hide a weak instability. A mode can be low because its atoms are heavy, so these shares needn't show which atom is held most loosely.", "In its harmonic spectrum, by frozen waves, a mode at Γ or on the zone's boundary is too soft, beside the calculation's noise, to be sure of its frequency or that it's real."]}, "run_times": {"this_property": ["Drawing of randomly displaced supercells: 2 s on 4 vCPUs (AMD EPYC).", "r²SCAN single point, 74 runs: from 18 s (60 atoms, 9 k-points) to 2.4 min (100 atoms, 12 k-points) on 16 vCPUs, summing to 54 min.", "r²SCAN DFPT permittivity and Born charges with their ground state (20 atoms, 49 k-points, 162-point k-mesh for the density and further k-points of its own for the field's response): 55 s on 16 vCPUs (AMD EPYC).", "phono3py and FourPhonon, phonon Boltzmann transport with three-phonon scattering and randomly sampled four-phonon processes, after a fit of force constants to given forces (20 atoms, 363 three-phonon q-points): 6.5 min on 16 vCPUs (AMD EPYC).", "Together these used 16 vCPU-hours."]}}